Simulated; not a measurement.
{"formula": "MoFe2B4", "space_group": "Immm", "property": "magnetocrystalline anisotropy and orbital moments", "method": {"name": "r²SCAN with spin–orbit coupling, in the projected form, by second variation, summed by tetrahedra", "program": "dft", "known_error": "On 20 ferromagnetic metals in our tests, given their measured structures and orders, it had the measured easy direction for 16 and the anisotropy constant within a factor of two for 10, but another order can reverse its sign. r²SCAN has no unique form for spins that can tilt. On 60 random magnets with small cells, in the DFT code but with smearing, older PAW data and coarser k-meshes, the spin–orbit part in its multicollinear form, which we trust less, differed from the projected form's by a median of 21%, and had the other sign for 6. In the projected form, second variation came within 10% of self-consistent runs for 56 of the 58 of those that had both."}, "notes": ["The anisotropy is for 0 K, and includes the dipolar energy. We haven't tested the orbital moments against measurements.", "The remaining notes are on the crystal's structure and ground state.", "r²SCAN puts the magnetic metals Cr, Fe and Co too low in energy beside many of their compounds, so one that has been made can seem unstable, most of all where that element is among its competing phases.", "r²SCAN can give a metal moments that are too large, or that the real one lacks, and can choose the wrong order."], "caution": "The crystal's structure or ground state is in some doubt; see the notes after the results.", "structure": {"cell": {"a": 2.968, "b": 3.103, "c": 12.721}, "sites": [["Mo", "2a", 0, 0, 0], ["Fe", "4j", 0.5, 0, 0.1842], ["B", "4i", 0, 0, 0.4273], ["B", "4j", 0.5, 0, 0.3504]], "relaxed_in": "r²SCAN", "starting_structure": "a calculated one from the Materials Project"}, "values": {"anisotropy_constant_MJ_per_m3": 0.066, "anisotropy_energy_meV_per_magnetic_atom": 0.012, "easy_axis": "[0 1 −0.17]", "hard_axis": "[0 1 0.36]", "direction_is_clear_of_the_k_point_error": true, "orbital_moments_μB": {"spins along [0 1 −0.17]": {"Fe": 0.035}, "spins along a": {"Fe": 0.027}}}, "ground_state": {"method": "r²SCAN", "program": "dft", "energy_above_hull_meV_per_atom": 30, "magnetic_order": "antiferromagnetic"}, "notes_on_the_results": {"notes": ["In the calculated order, spins are opposed in half of the Fe–Fe pairs at 2.72 Å and in none at 2.97 Å. The real crystal's pattern can be another.", "Spin–orbit coupling is added to the collinear state by second variation. In r²SCAN the spin moments within atomic spheres are Fe ±1.92 μB.", "The easiest direction is [0 1 −0.17]. Spins along a cost 0.0120 meV per magnetic atom more, and along [0 1 0.36], the hardest, 0.1206. The barrier between the first two is K = 0.066 MJ/m³, to within about 0.013 from the k-points and how they are summed. The order has less symmetry than the crystal, and this is for the domain whose spins are reversed by the shortest step along [1 1 −1] and kept by that along [111].", "In meV per magnetic atom, the energy along a less that along [0 1 −0.17] is made of +0.0241 from spin–orbit coupling in second variation with smearing, +0.0014 from removing the smearing and −0.0135 from the dipolar fields between the atoms (without a sample's shape). Half the change in each element's spin–orbit energy is Mo −0.0022, Fe +0.0263, B −0.0003. That splits what two elements cause together equally between them, and would add up to the first part if second order were exact.", "Orbital moments are means over a site's atoms, projected on orthogonalised (Löwdin) atomic orbitals, in second variation, and positive where parallel to the atom's spin.", "The dipolar part is summed over the spin density of the run without spin–orbit coupling. It leaves out each atom's field on itself, taking an atom to be all the points that lie nearest to it. With touching spheres as the atoms, it would be −0.0154 meV per magnetic atom, in place of −0.0135.", "In its projected form, r²SCAN sees the spin density only along the direction that is being tested, so a tilt of the spins away from that direction has no exchange field.", "The finest k-mesh has 3,240 points. The directions' energies are summed on it by tetrahedra, which have no smearing but converge more slowly with the k-mesh. The density, the spin and orbital moments and the elements' shares have a Gaussian smearing of 0.1 eV. The PAW data and the cutoff, of 561 eV, are the defaults of the DFT code.", "The remaining notes are on the crystal's structure and ground state.", "In its magnetic order, a distortion strains the crystal by up to 0.2%, which is averaged out in the structure that is given."]}, "run_times": {"this_property": ["r²SCAN single point (14 atoms, 405 k-points, spin-polarised): 44 s on 4 vCPUs (Intel Xeon).", "NumPy and SciPy, dipolar sum over the spin density: 8 s on 4 vCPUs (Intel Xeon).", "r²SCAN single point with force-theorem magnetic anisotropy, continued from the converged state (14 atoms, 405 k-points, 3,240-point k-mesh for the non-self-consistent bands, spin-polarised): 8.4 min on 4 vCPUs (Intel Xeon).", "Together these used 37 vCPU-minutes."]}}